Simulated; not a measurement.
{"material": "amorphous As₂₈In₁₉Te₅₃", "family": "selector and phase-change alloys", "design": {"base": "Te", "second": "In", "second_percent": 19, "third": "As", "third_percent": 28, "fourth": null, "fourth_percent": 0}, "nominal_atomic_percent": {"As": 28.0, "In": 19.0, "Te": 53.0}, "method": "One cell of this glass, which learned potentials quenched from the melt and DFT then relaxed. One cell's values scatter about the glass's. The melts were cooled under a load, which was chosen to bring six trial glasses near their measured densities. So fast a quench leaves more disorder than a real glass has, and the composition may really crystallise or unmix. VASP then calculated the cells in r²SCAN+rVV10 at one k-point, without spin. A cell counts as relaxed if no force is over 0.15 eV/Å. A learned potential proposes how the ions follow a strain or a field, and directions in which it slides are pinned. That can leave one cell's modulus a fifth too high. The moduli are Voigt's averages, an upper bound. Neighbours are counted within 0.4 Å of the sum of their covalent radii but not across four-membered rings, and their means are over the atoms. The mean bond length averages each kind of bond's median. The formation energy is from the elements' crystals and molecules, whose runs had their own cutoff and k-meshes, with no correction. The electrons' responses are plain r²SCAN's. The spectrum is of independent electrons on a finer mesh, with the empty bands raised by HSE06's shift. Tauc's line is fitted where α is 100,000 to 400,000 per cm. The index is at 1550 nm, from that spectrum alone. The index leaves out the defects' absorption, below the Tauc gap or under 0.25 eV in r²SCAN. A nearly gapless cell's index can be a fifth from the others'.", "check_against_measurements": {"summary": "Against measurements on chalcogenide films and glasses, this method's mean error, and its root-mean-square error in a change, were: density 3% low and 4% (32 cases, and 1 with no value); Young's modulus 14% low and 20% (32 cases); index 7% high and 11% (18 cases); dielectric constant κ 4% high and 24% (8 cases, and 2 with no value); Tauc gap 22% low and 29% (27 cases). Over amorphous materials of all sorts, they were 1% high and 2% for 50 bond lengths, and 1% high and 13% for 53 coordination numbers. Between like materials the Tauc gap did no better than predicting no change. There were too few cases to judge dielectric constant κ. No formation energy or thermal conductivity was compared.", "properties": {"density": {"bar": "met", "least_change_taken_as_resolved": "10%"}, "Young's modulus": {"bar": "missed, with an error in a change of 20%, against a bar of 13% and 44% for predicting no change", "least_change_taken_as_resolved": "22%"}, "refractive index": {"bar": "missed, with an error in a change of 11%, against a bar of 3.5% and 22% for predicting no change", "least_change_taken_as_resolved": "13%"}, "mean bond length": {"bar": "missed, with an error in a change of 2.7% among films, against a bar of 2% and 22% for predicting no change", "least_change_taken_as_resolved": "4%"}, "mean coordination number": {"bar": "missed, with an error in a change of 13% (15% among films), against a bar of 10% and 69% for predicting no change", "least_change_taken_as_resolved": "17%"}}, "failed": {"Tauc gap, between like materials": "an error in a change of 29%, against a bar of 9% and 24% for predicting no change"}}, "atoms_in_the_cell": {"As": 27, "In": 19, "Te": 52}, "density_g_per_cm3": 5.528, "youngs_modulus_gpa": 24.703, "mean_coordination": 2.98, "mean_bond_length_angstrom": 2.759, "formation_energy_ev_per_atom": -0.091, "bulk_modulus_gpa": 19.023, "shear_modulus_gpa": 9.623, "failures": [], "structure_from_the_learned_potential": {"cubic_cell_side_angstrom": 14.613, "positions_angstrom": {"As": [[5.053, 7.872, 8.214], [0.886, 13.394, 10.602], [1.033, 9.945, 9.986], [6.985, 7.773, 3.15], [0.934, 2.106, 7.083], [11.496, 11.359, 7.362], [1.807, 4.751, 4.29], [4.864, 1.677, 11.484], [14.51, 11.413, 11.69], [0.572, 4.434, 9.553], [11.16, 10.438, 13.361], [12.434, 11.692, 10.312], [7.868, 9.989, 2.354], [0.053, 0.849, 4.323], [7.029, 1.783, 12.638], [0.091, 12.05, 7.128], [13.401, 13.745, 9.281], [8.337, 4.864, 12.986], [7.739, 8.507, 5.413], [3.055, 9.307, 11.289], [8.818, 2.058, 3.941], [1.922, 11.951, 8.814], [3.124, 6.414, 8.84], [2.166, 7.043, 10.99], [6.822, 2.773, 7.041], [7.833, 10.902, 4.684], [8.999, 2.645, 1.497]], "In": [[1.949, 12.835, 1.489], [1.757, 9.85, 13.578], [6.975, 13.968, 8.973], [9.232, 7.768, 9.059], [12.364, 3.714, 4.68], [7.563, 4.861, 10.478], [3.404, 6.66, 5.228], [12.77, 0.935, 1.108], [13.187, 8.886, 1.276], [5.569, 14.037, 4.885], [13.647, 9.494, 4.991], [11.49, 4.973, 10.388], [3.902, 6.584, 1.216], [9.655, 7.114, 12.926], [3.763, 5.376, 12.34], [14.359, 1.769, 11.787], [5.952, 0.539, 1.435], [10.728, 4.734, 1.671], [8.626, 11.296, 10.909]], "Te": [[3.13, 12.622, 13.467], [9.296, 1.72, 7.104], [1.317, 6.04, 0.275], [1.394, 11.017, 5.044], [5.841, 11.476, 1.633], [5.812, 5.946, 6.536], [9.074, 10.45, 8.141], [5.016, 3.867, 9.984], [5.241, 11.215, 5.208], [13.333, 3.608, 1.941], [8.342, 1.422, 10.428], [13.943, 13.471, 2.781], [11.165, 10.991, 4.724], [6.706, 7.754, 10.362], [12.288, 0.988, 5.424], [4.416, 8.45, 3.216], [5.988, 12.232, 10.912], [10.815, 12.826, 12.135], [13.738, 5.437, 6.394], [9.808, 4.947, 4.418], [13.207, 9.408, 7.792], [6.398, 3.006, 4.411], [1.548, 14.274, 6.219], [11.991, 1.031, 10.471], [14.184, 7.897, 13.45], [12.927, 3.578, 8.382], [5.109, 0.729, 7.387], [8.571, 9.787, 13.32], [1.468, 10.076, 1.757], [3.549, 0.167, 2.897], [5.732, 6.829, 13.792], [10.647, 3.651, 12.683], [13.787, 7.236, 3.456], [11.469, 7.781, 10.84], [14.264, 4.552, 11.975], [5.478, 11.299, 8.149], [6.459, 3.281, 1.052], [10.088, 0.479, 0.441], [7.924, 14.139, 3.29], [9.308, 5.071, 8.261], [6.796, 14.011, 13.681], [1.79, 2.036, 9.647], [3.216, 2.733, 13.248], [10.475, 7.378, 0.953], [0.028, 14.596, 13.842], [2.062, 8.198, 7.188], [10.276, 8.025, 4.807], [8.917, 13.59, 6.974], [3.15, 4.002, 2.101], [4.87, 10.316, 13.886], [3.039, 3.307, 6.105], [11.673, 11.269, 1.141]]}}, "structure_relaxed_by_dft": {"cubic_cell_side_angstrom": 14.822, "positions_angstrom": {"As": [[4.815, 7.828, 8.444], [0.873, 13.516, 10.977], [1.062, 10.164, 10.011], [7.011, 7.968, 3.055], [0.339, 3.043, 6.807], [11.662, 11.256, 7.651], [1.904, 5.009, 4.192], [5.058, 1.89, 11.723], [14.624, 11.398, 11.806], [0.433, 3.589, 9.219], [11.324, 10.644, 13.392], [12.615, 11.979, 10.429], [7.95, 10.203, 2.278], [14.747, 0.958, 4.524], [7.257, 1.837, 12.854], [0.286, 12.614, 7.192], [13.7, 14.121, 9.641], [8.429, 4.969, 12.868], [7.82, 8.66, 5.32], [3.076, 9.475, 11.345], [8.881, 1.929, 4.116], [1.984, 12.307, 9.049], [2.87, 6.339, 9.047], [2.089, 7.209, 11.236], [6.906, 2.76, 7.071], [7.897, 11.084, 4.642], [9.357, 2.596, 1.73]], "In": [[1.751, 13.366, 1.237], [1.74, 10.149, 13.657], [6.915, 13.843, 8.794], [9.495, 7.484, 9.084], [12.272, 3.843, 4.76], [8.188, 4.137, 10.351], [3.463, 6.891, 5.229], [12.957, 0.912, 1.315], [13.625, 9.36, 1.383], [5.409, 14.311, 4.847], [13.857, 9.728, 5.212], [12.351, 4.844, 11.381], [3.992, 6.791, 1.215], [9.711, 7.26, 13.014], [3.995, 5.681, 12.38], [1.075, 2.159, 12.635], [6.021, 0.664, 1.406], [11.075, 4.799, 1.279], [7.78, 10.442, 10.67]], "Te": [[3.253, 12.793, 13.546], [9.374, 1.611, 7.383], [1.347, 6.275, 0.548], [1.386, 11.232, 5.219], [5.891, 11.637, 1.523], [5.818, 6.144, 6.638], [9.235, 10.192, 8.152], [5.263, 4.084, 10.224], [5.234, 11.463, 5.143], [13.552, 3.613, 2.098], [8.416, 1.273, 10.497], [14.133, 13.712, 3.007], [11.306, 11.149, 4.93], [6.913, 7.715, 10.385], [12.29, 1.08, 5.479], [4.457, 8.692, 3.211], [5.968, 12.475, 11.017], [10.982, 12.994, 12.213], [13.734, 5.302, 6.676], [9.929, 5.252, 4.095], [13.229, 9.197, 7.894], [6.577, 3.17, 4.455], [1.525, 14.795, 6.38], [12.522, 1.041, 11.193], [14.507, 8.034, 13.852], [12.573, 3.016, 9.142], [5.147, 0.779, 7.399], [8.733, 9.972, 13.359], [1.505, 10.536, 1.687], [3.537, 0.33, 2.783], [5.848, 7.083, 14.012], [10.637, 3.607, 13.249], [13.688, 7.569, 3.536], [11.685, 7.574, 10.932], [0.018, 4.698, 12.518], [5.431, 11.451, 7.949], [6.948, 3.328, 1.052], [10.276, 0.383, 0.609], [7.88, 14.386, 3.374], [9.416, 4.971, 7.93], [6.844, 14.299, 13.873], [1.796, 1.512, 9.99], [3.655, 3.026, 13.712], [10.761, 7.483, 0.744], [14.792, 14.81, 14.084], [2.031, 8.199, 7.353], [10.436, 8.213, 4.612], [9.131, 13.704, 7.106], [3.486, 4.188, 2.265], [4.86, 10.422, 13.973], [2.813, 3.683, 6.29], [11.739, 11.457, 1.024]]}}, "run_times": ["melt and quench on a learned NEP in LAMMPS, and an anneal on PET-MAD-S 1.6, 6 runs (98 to 102 atoms): 932 to 1,314 s each on 4 vCPUs (AMD EPYC).", "r²SCAN+rVV10 relaxation in VASP, 6 runs (98 to 102 atoms): 982 to 2,894 s each on 16 vCPUs (AMD EPYC, Intel Xeon).", "r²SCAN response to a field in VASP, 4 runs (98 to 102 atoms): 1,472 to 3,027 s each on 16 vCPUs (AMD EPYC, Intel Xeon).", "r²SCAN+rVV10 force constants in VASP, 4 runs (98 to 102 atoms): 721 to 1,055 s each on 16 vCPUs (AMD EPYC, Intel Xeon).", "r²SCAN+rVV10 elastic constants in VASP, with no result: 1,414 s on 16 vCPUs (AMD EPYC).", "HSE06 levels in VASP, 4 runs (98 to 102 atoms): 153 to 259 s each on 16 vCPUs (AMD EPYC, Intel Xeon).", "r²SCAN optical spectrum in VASP, 4 runs (98 to 102 atoms): 486 to 847 s each on 16 vCPUs (AMD EPYC).", "r²SCAN+rVV10 elastic constants in VASP, 5 runs (98 to 102 atoms): 887 to 1,939 s each on 16 vCPUs (AMD EPYC)."]}